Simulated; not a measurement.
{"step": "cyclo[C(CH3)CH2CH2CHCH]* → MeCpH* + H*", "abbreviations": {"MeCpH": "1-methylcyclopentadiene, C6H8"}, "face": "Ir(100)", "about": "Part of a network of reactions for the thermal atomic layer deposition of Ir on itself. The slab was cut from the crystal at rev-vdW-DF2's lattice (a = 3.859 Å), and is 7.7 Å thick, with its lowest 60% of atoms held. In rev-vdW-DF2 its surface energy is 22% above that of the lowest face that was tried, (111). In rev-vdW-DF2's tests of this slab with Cl, CO and an adatom, a finer k-mesh than the energies' moved an energy of adsorption by up to 0.009 eV (0.5%), a wider cell (where the site was the same) by 0.02 eV (0.9%), and more held layers by 0.06 eV (3.3%), where the percentages are of those energies' mean size. This face is as it was cut. A real clean Ir(100) takes on a denser, nearly hexagonal top layer, which many adsorbates undo, and which wasn't calculated.", "method": "Plane-wave PAW DFT in our DFT code. rev-vdW-DF2 made the structures and vibrations, from starts that learned potentials proposed, and r²SCAN+rVV10, optB88-vdW and RPBE are single points on those structures. optB88-vdW is close kin to rev-vdW-DF2, so their agreement shows little, and RPBE has no dispersion, so it binds large fragments too weakly. A star marks what is adsorbed. Each fragment is alone in its cell on a clean face, where a film that grows is crowded and rough. Energies are electronic, with no zero-point energy unless they say so. The slab is Ir80, with its lowest 48 atoms held, in a cell of 1.19 nm² by 25 Å, with a dipole correction. Its k-mesh is 2×2 shifted for structures and 3×3 shifted for energies, which are extrapolated from a Gaussian smearing of 0.2 eV. Each energy had a search for lower electronic states. rev-vdW-DF2's also tested for a magnet, and the other methods have spin only where it found one. Wavenumbers are with the slab held still, so by the reduced mass the stretch of a bond to one of its atoms is too low, by up to about half where that atom is much the lighter. Reactants and products are each at their lowest found, and apart, from runs that aren't among those timed here. Atoms count as bonded within 1.22 times the sum of their covalent radii plus 0.1 Å, and hollows of different stacking aren't told apart.", "search": "The learned potential PET-MAD began 18 scans and 40 guesses with the bonds half made, and refined the lowest, which it also tried at 24 other places. Another learned potential climbed from 32 copies of the lowest tops. DFT tried 1 of the lowest paths, and a lower one may exist. Moves between sites and conformers are taken to be faster than the step. One calculator jumped between all these structures, which is the likely cause of any warning on its trajectory's energy.", "known_errors": ["Against 15 barriers of small molecules on Ru, Rh, Ir and NiAl, derived from measurements (three are those of functionals that match molecular beams, one of them RPBE), the mean absolute error was 0.41 eV (46% of the mean size) in rev-vdW-DF2, 0.50 (55%) in r²SCAN+rVV10, 0.35 (39%) in optB88-vdW and 0.16 (18%) in RPBE. On average rev-vdW-DF2 put the 7 from the gas 0.56 eV (77%) too low, the 5 splittings on the surface 0.29 eV (31%) too low and the 3 recombinations 0.28 eV (22%) too high. In rev-vdW-DF2, 29 differences between them of over 0.2 eV (0.87 on average) were 58% off, and 86% had the right sign. So rev-vdW-DF2 missed our pass mark (0.2 eV and 25%, with differences under 50% off and 85% right in sign). RPBE met it. Trends between faces are barely tested. No measured case had a halogen, a precursor or a large ligand, or was on Mo or a silicide.", "A random 162 steps were searched again on PET-MAD alone, about three times as hard and from another seed. In rev-vdW-DF2 its top was over 0.1 eV lower (about 14% of a typical barrier) in 24, and that much higher in 11. Only 10 of the lower ones were converged saddles that lead to the products, and those were at most 0.5 eV lower.", "As a test of the program alone, VASP made r²SCAN+rVV10 single points on the same structures for 1099 steps of smaller fragments without spin. Its barriers differed from our DFT code's by a mean 0.004 eV (0.6% of their mean size), and by at most 0.03."], "outcome": "The top is a saddle that was converged on DFT's forces, with a negative curvature along its mode. DFT relaxations from its two sides gave the structures before and after it. Those could stop at 0.05 eV/Å, so either may be a shelf and no true minimum.", "top_above_the_reactants_eV": {"rev-vdW-DF2": 0.09, "r²SCAN+rVV10": 0.06, "optB88-vdW": 0.17, "RPBE": 0.19, "range": "0.13 eV, 102% of their mean size (0.11 eV without RPBE)"}, "reaction_energy_eV": {"rev-vdW-DF2": -0.87, "r²SCAN+rVV10": -0.97, "optB88-vdW": -0.8, "RPBE": -0.72, "range": "0.25 eV, 30% of their mean size (0.17 eV without RPBE)", "signs": "agree"}, "rates": {"about": "By transition-state theory, at kT/h over the highest in free energy of the top and the two sides, with no tunnelling, diffusion or count of equivalent paths. Where two fragments meet, a constant is per site, and is to be multiplied by both coverages. The adsorbate's atoms vibrate harmonically on a rigid slab, with imaginary modes and those under 50 cm⁻¹ raised to that, which understates the entropy of what is loosely bound.", "°C": [200, 300, 400], "forward": {"rev-vdW-DF2_zero_point_change_to_the_top_eV": -0.11, "rev-vdW-DF2_prefactor_over_the_top_at_300_°C_per_s": "6.2e+12", "log10_rate_constant_per_s": {"rev-vdW-DF2": [12.9, 12.9, 12.9], "r²SCAN+rVV10": [13.0, 13.1, 13.1], "optB88-vdW": [12.1, 12.3, 12.4], "RPBE": [11.8, 12.0, 12.2], "range": [1.2, 1.1, 0.9], "range_without_RPBE": [0.9, 0.8, 0.7]}}, "backward": {"rev-vdW-DF2_zero_point_change_to_the_top_eV": 0.0, "rev-vdW-DF2_prefactor_over_the_top_at_300_°C_per_s": "9.1e+12", "log10_rate_constant_per_s": {"rev-vdW-DF2": [2.6, 4.5, 5.8], "r²SCAN+rVV10": [1.7, 3.8, 5.2], "optB88-vdW": [2.6, 4.4, 5.7], "RPBE": [3.1, 4.9, 6.1], "range": [1.4, 1.1, 0.9], "range_without_RPBE": [0.9, 0.7, 0.6]}}}, "in_rev-vdW-DF2": {"apart": {"cyclo[C(CH3)CH2CH2CHCH]*": "C to 1 Ir (×3); H to 1 Ir", "MeCpH*": "C to 1 Ir (×4)", "H*": "H to 2 Ir"}, "along_the_path": {"before": {"eV_against_the_top_on_the_structures_mesh": -0.09, "parting_C10–H12_Å": 1.18, "bonded": "C to 1 Ir (×3); H to 1 Ir"}, "top": {"eV_against_the_top_on_the_structures_mesh": 0.0, "parting_C10–H12_Å": 1.41, "bonded": "C to 1 Ir (×4); H to 1 Ir"}, "after": {"eV_against_the_top_on_the_structures_mesh": -0.66, "parting_C10–H12_Å": 2.4, "bonded": "C to 1 Ir (×4); H to 2 Ir"}}, "at_the_top": {"bonds_to_the_slab_Å": {"C5–Ir(s)": [2.17], "C6–Ir(s)": [2.15], "C8–Ir(s)": [2.15], "C10–Ir(s)": [2.34], "H12–Ir(s)": [1.68]}, "own_bonds_Å": {"C1–C5": 1.52, "C5–C6": 1.51, "C6–C8": 1.51, "C8–C10": 1.52, "C5–C13": 1.54, "C10–C13": 1.52}, "bader_charge_e": -0.1, "bader_charges_e": {"C1": 0.02, "C5": -0.07, "C6": -0.11, "C8": -0.1, "C10": -0.1, "C13": 0.05}, "work_function_eV": {"clean": 5.81, "with_it": 4.82}, "d_band_centre_of_the_bonded_atoms_when_clean_eV": -2.02, "largest_move_of_a_slab_atom_Å": 0.08, "wavenumbers_cm-1": "653i 106 122 150 225 243 275 326 382 450 472 542 589 627 705 799 856 868 883 929 952 964 1005 1028 1081 1123 1135 1160 1194 1205 1235 1279 1343 1410 1414 1422 1900 2844 2878 2929 2942 2949 2977 2992 2999", "structure_Å": "C1 0.00 0.00 2.90; H2 0.11 -0.35 3.94; H3 -0.27 1.07 2.92; H4 -0.84 -0.55 2.45; C5 1.30 -0.23 2.15; C6 1.72 -1.68 1.99; H7 1.22 -2.40 2.65; C8 3.23 -1.74 2.01; H9 3.66 -2.52 2.65; C10 3.71 -0.33 2.30; H11 4.56 -0.34 3.00; H12 4.67 0.39 1.56; C13 2.50 0.46 2.81; H14 2.56 1.54 2.63; H15 2.42 0.30 3.91; Ir(s) 1.13 0.35 0.06; Ir(s) 1.15 -2.35 0.04; Ir(s) 3.85 -2.36 0.05; Ir(s) 3.88 0.37 0.08"}}, "run_times": ["a search for a fragment's poses with the learned potential PET-MAD (95 atoms): 885 s on 16 vCPUs (AMD EPYC).", "a search for a step's saddles with the learned potential PET-MAD (95 atoms): 1,264 s on 16 vCPUs (Intel Xeon).", "rev-vdW-DF2 search for a saddle and its ends in our DFT code, with the learned potential PET-MAD choosing the steps (95 atoms): 1,383 s on 16 vCPUs (Intel Xeon).", "rev-vdW-DF2 relaxation of a slab in our DFT code (80 atoms): 58 s on 16 vCPUs (Intel Xeon).", "rev-vdW-DF2 single point on a slab in our DFT code, with a search for lower electronic states, 3 runs (80 to 95 atoms): 29 to 728 s each on 16 vCPUs (AMD EPYC, Intel Xeon).", "r²SCAN+rVV10 single point on a slab in our DFT code, with a search for lower electronic states, 2 runs (80 to 95 atoms): 193 to 215 s each on 16 vCPUs (AMD EPYC).", "optB88-vdW single point on a slab in our DFT code, with a search for lower electronic states, 2 runs (80 to 95 atoms): 49 to 138 s each on 16 vCPUs (AMD EPYC, Intel Xeon).", "RPBE single point on a slab in our DFT code, with a search for lower electronic states, 2 runs (80 to 95 atoms): 56 to 339 s each on 16 vCPUs (AMD EPYC, Intel Xeon).", "searches for saddles and their ends with a learned potential, and not DFT (95 atoms): 7 s on one shared H100.", "rev-vdW-DF2 force constants of an adsorbate by finite differences in our DFT code, 3 runs (95 atoms): 742 to 1,358 s each on 16 vCPUs (AMD EPYC, Intel Xeon)."]}